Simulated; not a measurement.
{"formula": "Sc6P3TeS2", "space_group": "C2/m", "property": "relaxed structure and formation energy", "method": {"name": "r²SCAN", "program": "dft", "known_error": "On compounds other than oxides and halides in our tests, it missed measured formation enthalpies by 0.06 eV per atom and volumes by 1.6% on average. Its competing phases and elements may have used any of our builds. Put on one zero, their energies agreed within 0.13 meV per atom in nine of ten, but about one magnetic run in fifty ended in another state."}, "notes": ["A learned potential took the relaxation's first steps, and DFT finished it. No distortion of lower symmetry was looked for, except any that an order of spins or orbitals brings, so the crystal may be unstable against one.", "The values with spin–orbit coupling rest on a further run, with no atom moved. All the others leave it out.", "The hull is built from a list of measured and predicted phases of these elements, in the same method. Most of those were relaxed by a learned potential and then loosely by DFT, which in a few left the potential's cell as it was.", "In our tests the cohesive energies of 22 transition metals missed by 0.4 eV per atom on average, and a compound carries its elements' errors in proportion.", "The states at the Fermi level are averaged over about 0.1 eV.", "A label such as Sc1 counts that element's sites, in the structure's order.", "The formation energy is relative to hcp Sc (ferromagnetic in r²SCAN, unlike the real metal; the moments lower that metal by about 40 meV per Sc atom), black P (measured enthalpies usually start from red P or else from white P, which lies higher), trigonal Te and orthorhombic S₈.", "Our list of phases has no other structure of this formula, so none was compared."], "structure": {"cell": {"a": 16.64, "b": 3.789, "c": 7.675, "beta": 104}, "sites": [["Sc", "4i", 0.1651, 0, 0.0898], ["Sc", "4i", 0.1779, 0, 0.5814], ["Sc", "4i", 0.4989, 0, 0.7789], ["P", "2a", 0, 0, 0], ["P", "4i", 0.3357, 0, 0.6687], ["Te", "2c", 0, 0, 0.5], ["S", "4i", 0.3311, 0, 0.1645]], "relaxed_in": "r²SCAN", "before_relaxation": {"source": "a calculated one from the Alexandria database", "space_group": "C2/m", "cell": {"a": 16.65, "b": 3.791, "c": 7.677, "beta": 104.05}, "sites": [["Sc", "4i", 0.1653, 0, 0.0895], ["Sc", "4i", 0.1784, 0, 0.5821], ["Sc", "4i", 0.4994, 0, 0.7788], ["P", "2a", 0, 0, 0], ["P", "4i", 0.3363, 0, 0.6689], ["Te", "2c", 0, 0, 0.5], ["S", "4i", 0.3314, 0, 0.165]]}}, "values": {"formation_energy_eV_per_atom": -1.799, "energy_above_hull_meV_per_atom": 50, "cohesive_energy_eV_per_atom": 5.34, "band_gap_eV": 0.0, "states_at_fermi_level_per_eV_per_atom": 0.38, "unenhanced_sommerfeld_coefficient_mJ_per_K2_per_mol_of_atoms": 0.91, "density_g_per_cm3": 3.92, "volume_Å3_per_atom": 19.57, "magnetic_order": "none", "formation_energy_with_spin_orbit_eV_per_atom": -1.797, "band_gap_with_spin_orbit_eV": 0.0, "states_at_fermi_level_with_spin_orbit_per_eV_per_atom": 0.38, "dimensions_of_bonding": 3, "is_polar": false, "nearest_neighbours_Å": {"Sc–P": 2.54, "Sc–S": 2.68, "Sc–Te": 2.86}, "neighbours": {"Sc1": "3 P (2 at 2.65 and 1 at 2.67 Å), 3 S (1 at 2.68 and 2 at 2.73 Å) and 9 Sc at 3.66 to 3.79 Å [ScP₃S₃ octahedron]", "Sc2": "3 P (1 at 2.55 and 2 at 2.67 Å), 2 S at 2.75 Å, 1 Te at 2.87 Å and 7 Sc at 3.52 to 3.79 Å [ScP₃S₂Te octahedron, angles 86 to 95°]", "Sc3": "3 P (2 at 2.54 and 1 at 2.64 Å), 1 S at 2.75 Å, 2 Te at 2.86 Å and 7 Sc at 3.39 to 3.79 Å [ScP₃STe₂ octahedron, angles 83 to 96°]", "P1": "6 Sc (4 at 2.54 and 2 at 2.67 Å)", "P2": "6 Sc at 2.55 to 2.67 Å", "Te": "6 Sc (4 at 2.86 and 2 at 2.87 Å)", "S": "6 Sc (1 at 2.68, 2 at 2.73 and 3 at 2.75 Å)"}, "lowest_mixture_of_other_formulas": [{"formula": "Sc2PS", "space_group": "R-3m", "share_of_atoms": 0.667, "formation_energy_eV_per_atom": -1.966, "structure_is_by_analogy": true}, {"formula": "Sc2PTe", "space_group": "P6_3/mmc", "share_of_atoms": 0.333, "formation_energy_eV_per_atom": -1.615, "structure_is_by_analogy": true}], "energy_above_that_mixture_meV_per_atom": 50}, "notes_on_the_results": {"notes": ["Through its 3 P and 3 S, Sc1 shares edges with 12 Sc, and corners with 6 Sc (Sc–P/S–Sc 175 to 180°). Through its 3 P, 1 Te and 2 S, Sc2 shares edges with 12 Sc, and corners with 6 Sc (Sc–P/S/Te–Sc 175 to 180°). Through its 3 P, 2 Te and 1 S, Sc3 shares edges with 12 Sc, and corners with 6 Sc (Sc–P/S/Te–Sc 177 to 180°).", "No lower state came from starting with parallel spins."]}, "run_times": {"relaxation_and_ground_state": ["The learned potential PET-MAD, first guess at the structure, which DFT may not use (12 atoms): 13 s on 4 vCPUs (AMD EPYC).", "r²SCAN single point, 2 runs (12 atoms): 10 s (135 k-points, light settings) and 17 s (36 k-points, spin-polarised) on 4 vCPUs (AMD EPYC).", "r²SCAN single point, 3 runs (12 atoms): from 8 s (135 k-points, spin-polarised, light settings) to 16 s (450 k-points) on 16 vCPUs (AMD EPYC), summing to 33 s.", "r²SCAN relaxation (12 atoms, 160 k-points, 4 steps): 11 s on 16 vCPUs (AMD EPYC).", "r²SCAN single point with band energies (12 atoms, 192 k-points, bands at 282 k-points): 13 s on 16 vCPUs (AMD EPYC).", "r²SCAN single point with density of states (12 atoms, 96 k-points, 768-point k-mesh for the density of states): 9 s on 16 vCPUs (AMD EPYC).", "r²SCAN+SOC single point with density of states (12 atoms, 96 k-points, 768-point k-mesh for the density of states): 45 s on 16 vCPUs (AMD EPYC).", "Together these used 32 vCPU-minutes."]}}